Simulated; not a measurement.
{"formula": "NbNiPd2", "space_group": "Pmmn", "property": "plasma frequency and Fermi velocity", "method": {"name": "r²SCAN", "program": "The DFT code and BoltzTraP2 26.3.1", "known_error": "In our tests on 28 metals, its plasma frequencies missed the measured ones by 13% in the median and were mostly too high, most of all in the magnets Fe and FeSn, at 1.7 and 2.6 times the measured."}, "notes": ["BoltzTraP2 interpolated the bands from 300 irreducible k-points. The sums over the Fermi surface are at 300 K, without spin–orbit coupling. The plasma frequency is Drude's, unscreened. All electrons are taken to have one mean free path λ, which isn't calculated. Correlations that make electrons heavier are left out."], "structure": {"origin_choice": 2, "cell": {"a": 4.436, "b": 5.36, "c": 4.807}, "sites": [["Nb", "2a", 0.25, 0.25, 0.1431], ["Ni", "2b", 0.25, 0.75, 0.1591], ["Pd", "4e", 0.25, 0, 0.6651]], "relaxed_in": "r²SCAN", "starting_structure": "a calculated one from the Alexandria database"}, "values": {"plasma_frequency_eV": 3.7, "rms_fermi_velocity_1e5_m_per_s": 3.68, "resistivity_times_mean_free_path_1e-16_ohm_m2": 14.8, "lowest_plasma_frequency_eV": 3.12, "highest_plasma_frequency_eV": 3.99, "resistivity_times_mean_free_path_along_best_axis_1e-16_ohm_m2": 11.7, "resistivity_times_mean_free_path_along_worst_axis_1e-16_ohm_m2": 22.9}, "ground_state": {"method": "r²SCAN", "program": "dft", "energy_above_hull_meV_per_atom": 36, "magnetic_order": "none"}, "notes_on_the_results": {"notes": ["The plasma frequency is 3.99 eV along b, 3.92 along a and 3.12 along c, with a root mean square of 3.70. On their own k-mesh, these sums have 0.55 states per eV and atom at the Fermi level.", "The resistivity times λ is 11.7 × 10⁻¹⁶ Ω m² along b, 13.5 along a and 22.9 along c, with a harmonic mean of 14.8."]}, "run_times": {"this_property": ["r²SCAN single point with band energies (8 atoms, 420 k-points, bands at 128 k-points): 24 s on 4 vCPUs (AMD EPYC).", "r²SCAN single point with band energies, 2 runs (8 atoms, 420 k-points): 6 s (bands at 300 k-points) and 13 s (bands at 320 k-points) on 16 vCPUs (AMD EPYC).", "BoltzTraP2, band interpolation and Boltzmann transport, 2 runs (8 atoms, 6 bands): 4 s (128 irreducible k-points) and 5 s (300 irreducible k-points) on 4 vCPUs (AMD EPYC).", "Together these used 7.3 vCPU-minutes."]}}